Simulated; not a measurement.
{"formula": "Sr2ZrTaO6", "space_group": "C2/m", "property": "magnetic ground state among collinear orders", "method": {"name": "r²SCAN", "program": "dft", "known_error": "On oxides and halides that come out as metals without a U in our tests, it told rightly whether a magnet has a net moment or is an antiferromagnet in 25 of 44, and gave moments to 32 of 38 that have no magnetic order. Its competing phases and elements may have used one too. Put on one zero, their energies agreed within 0.13 meV per atom in nine of ten, but about one magnetic run in fifty ended in another state."}, "notes": ["The values leave out spin–orbit coupling."], "values": {"magnetic_order": "none", "kind_of_order_is_decided_in_this_method": true, "net_moment_μB_per_formula_unit": 0.0}, "structure": {"cell": {"a": 9.946, "b": 5.759, "c": 5.79, "beta": 125.45}, "sites": [["Sr", "4i", 0.2494, 0, 0.7438], ["Zr", "2a", 0, 0, 0], ["Ta", "2d", 0, 0.5, 0.5], ["O", "4i", 0.2561, 0, 0.1942], ["O", "8j", 0.0329, 0.2551, 0.2891]], "relaxed_in": "r²SCAN", "starting_structure": "a calculated one from the Alexandria database"}, "ground_state": {"method": "r²SCAN", "program": "dft", "energy_above_hull_meV_per_atom": 47}, "notes_on_the_results": {"notes": ["The crystal's relaxation began in space group P-1 with 10 atoms in the primitive cell, and ended within 0.03 Å of the higher symmetry of space group C2/m.", "No lower state came from starting with parallel or opposed spins. The first, coarse run had moments, which died in the relaxation."]}}